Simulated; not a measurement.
{"series": "Co in the voids of amorphous equal alloys of Ta", "what_changes": "the other metal", "about": "These values are gathered from the members' own records, and the series may have further members that aren't given here. A pair of members is compared in the methods that have both. The methods disagree on it if two put it in opposite orders, each by more than any stated margin, and it's otherwise too close to tell if one is within that margin. Signs are counted likewise. A percentage is null where the mean size is within the margin. Agreement between methods doesn't show that they're right.", "quantities": [{"quantity": "the mean solution energy of an extra atom that was put into a void, against its element, in eV", "methods_and_checks": ["Plane-wave PAW DFT, on paths that a learned potential proposed, in cells of 100 to 120 atoms that learned potentials quenched. The other methods are single points on them, and PBEsol's and RPBE's are scaled to their own volumes. This missed its check. In 16 scored cases in glasses of metals alone, the main method's mean barrier was on average 48% from the measured activation energy of diffusion (Hahn et al., 1987; Dörner and Mehrer, 1991; Sharma et al., 1994; Faupel et al., 2003; Rigoni et al., 2024), and too low in all, where our mark was 20%. So these single hops' barriers and rates shouldn't be taken for those of long-range diffusion. Changes between guests in one glass were off by a mean of 0.18 eV, or 65% of their measured size, and 8 of the 8 over 0.3 eV had the right sign. Ag's mean barrier in CuZr was 32% over a doubtful measurement that we had set aside beforehand. No solution energy was checked. Sites differ, so in nitrides and carbides a case's mean solution energy has a standard error of about 0.24 eV (34% of its typical size), and its mean barrier one of 0.23 eV (18%). In other hosts those are 0.16 eV (26%) and 0.18 eV (16%)."]}, {"quantity": "the mean barrier of the lowest single hop that was found from where it came to rest, in eV", "methods_and_checks": ["Plane-wave PAW DFT, on paths that a learned potential proposed, in cells of 100 to 120 atoms that learned potentials quenched. The other methods are single points on them, and PBEsol's and RPBE's are scaled to their own volumes. This missed its check. In 16 scored cases in glasses of metals alone, the main method's mean barrier was on average 48% from the measured activation energy of diffusion (Hahn et al., 1987; Dörner and Mehrer, 1991; Sharma et al., 1994; Faupel et al., 2003; Rigoni et al., 2024), and too low in all, where our mark was 20%. So these single hops' barriers and rates shouldn't be taken for those of long-range diffusion. Changes between guests in one glass were off by a mean of 0.18 eV, or 65% of their measured size, and 8 of the 8 over 0.3 eV had the right sign. Ag's mean barrier in CuZr was 32% over a doubtful measurement that we had set aside beforehand. No solution energy was checked. Sites differ, so in nitrides and carbides a case's mean solution energy has a standard error of about 0.24 eV (34% of its typical size), and its mean barrier one of 0.23 eV (18%). In other hosts those are 0.16 eV (26%) and 0.18 eV (16%)."], "members": [{"member": "amorphous Co₅₀Ta₅₀"}, {"member": "amorphous Ni₅₀Ta₅₀"}, {"member": "amorphous Cu₅₀Ta₅₀"}, {"member": "amorphous Ru₅₀Ta₅₀"}]}, {"quantity": "the mean energy at that hop's top, against the guest's element, in eV", "methods_and_checks": ["Plane-wave PAW DFT, on paths that a learned potential proposed, in cells of 100 to 120 atoms that learned potentials quenched. The other methods are single points on them, and PBEsol's and RPBE's are scaled to their own volumes. This missed its check. In 16 scored cases in glasses of metals alone, the main method's mean barrier was on average 48% from the measured activation energy of diffusion (Hahn et al., 1987; Dörner and Mehrer, 1991; Sharma et al., 1994; Faupel et al., 2003; Rigoni et al., 2024), and too low in all, where our mark was 20%. So these single hops' barriers and rates shouldn't be taken for those of long-range diffusion. Changes between guests in one glass were off by a mean of 0.18 eV, or 65% of their measured size, and 8 of the 8 over 0.3 eV had the right sign. Ag's mean barrier in CuZr was 32% over a doubtful measurement that we had set aside beforehand. No solution energy was checked. Sites differ, so in nitrides and carbides a case's mean solution energy has a standard error of about 0.24 eV (34% of its typical size), and its mean barrier one of 0.23 eV (18%). In other hosts those are 0.16 eV (26%) and 0.18 eV (16%)."], "members": [{"member": "amorphous Co₅₀Ta₅₀"}, {"member": "amorphous Ni₅₀Ta₅₀"}, {"member": "amorphous Cu₅₀Ta₅₀"}, {"member": "amorphous Ru₅₀Ta₅₀"}]}]}